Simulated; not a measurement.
{"formula": "NdAuSn", "space_group": "P6_3mc", "property": "Mössbauer parameters", "of": {"nucleus": "197Au"}, "method": {"name": "r²SCAN", "program": "our DFT code", "known_error": "Those of linear gold(I) were 11 to 38% too small, and those of square-planar gold(III) up to 1.9 mm/s off, most of all where the measured one is near zero."}, "notes": ["Spin–orbit coupling is left out, which can move the gradients at and beside Au and Sn. In our tests it moved some heavy elements' by next to nothing, and Bi's in Bi₂Se₃ by over half.", "The line was fitted to shifts from −1.47 to +2.45 mm/s, so one outside that range may be further off.", "The remaining notes are on the crystal's structure and ground state.", "Nd is calculated as trivalent, with its 4f electrons held in the core, so their moment and levels are left out. Its PAW file is pslibrary's, regenerated with an added f projector that was set by agreement with VASP.", "The ground state's values with spin–orbit coupling are our DFT code's without it, plus the changes that VASP finds in r²SCAN, since our DFT code can't add it with our PAW files that hold 4f electrons in the core."], "structure": {"cell": {"a": 4.741, "c": 7.71}, "sites": [["Nd", "2a", 0, 0, 0], ["Au", "2b", "1/3", "2/3", 0.1832], ["Sn", "2b", "1/3", "2/3", 0.7753]], "relaxed_in": "r²SCAN", "starting_structure": "a calculated one from the Materials Project"}, "values": {"sites": {"Au": {"isomer_shift_mm_per_s": null, "quadrupole_splitting_mm_per_s": 0.89, "Vzz_1e21_V_per_m2": 8.42, "asymmetry": 0, "Vzz_axis": "along c (towards a neighbouring Sn)"}}}, "ground_state": {"method": "r²SCAN", "program": "our DFT code", "energy_above_hull_meV_per_atom": 22, "magnetic_order_without_4f_moments": "none"}, "notes_on_the_results": {"notes": ["The parameters are for atoms at rest. Velocities are for the γ ray of 77.3 keV. The splitting has the sign of eQVzz, for the ground level's tabulated quadrupole moment Q of +547 mb (Stone, IAEA, INDC(NDS)-0833, 2021).", "At Au the isomer shift comes out as +3.15 mm/s.", "By Löwdin's projections in our DFT code, Au's d orbitals hold 9.60 electrons, and dxy + dx²−y² − (dxz + dyz)/2 − dz² is −0.06, with z along the axis of Vzz. These counts move charge from anions to cations, so they compare only between sites with like neighbours, and to about 0.03 electron. A positive imbalance makes Vzz more positive, but uneven p orbitals, which aren't counted, often outweigh it.", "The isomer shift is against a source in Pt, from the density at the nucleus by a straight line that is fitted to the measured shifts of 12 sites. It misses those by nearly a fifth of their range, so the shift isn't given as a value. Any hyperfine field from the 4f moments of Nd is left out.", "The remaining notes are on the crystal's structure and ground state.", "The crystal lies 22 meV per atom above another structure of this formula, one built by analogy with a form of SmAuSn, in space group F-43m."]}, "run_times": {"this_property": ["Our DFT code, r²SCAN single point with electric field gradients (6 atoms, 3,179 k-points): 76 s on 4 vCPUs (Intel Xeon).", "Our DFT code, r²SCAN single point with electric field gradients on a coarser k-mesh as a check (6 atoms, 1,764 k-points): 29 s on 4 vCPUs (Intel Xeon).", "Our DFT code, r²SCAN single point (6 atoms, 847 k-points): 23 s on 4 vCPUs (AMD EPYC).", "Together these used 8.5 vCPU-minutes."]}}